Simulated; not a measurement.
{"formula": "WSeS", "space_group": "P-3m1", "property": "electronic permittivity and Born charges", "method": {"name": "HSE06 perturbation theory, with the ions held, on the structure from r²SCAN+rVV10", "program": "our DFT code", "known_error": "In our tests of HSE06 on 19 crystals without moments, the electronic permittivity was typically 2% from the measured one, and at worst 35% too low."}, "notes": ["Those differ slightly, which adds to the error of any difference between the runs, and can by itself fail a check.", "The indices and the reflectance, at normal incidence, hold well below the gap and above the vibrations, and the polarisability is by Clausius and Mossotti's relation. A single permittivity is a mean over directions, and the single index and the reflectance follow from the mean electronic permittivity. The principal indices are listed lowest first, and the birefringence is their spread.", "Tensors have x along a and y in the plane of a and b, and a Born tensor is that of the atom at its site's listed position, with a row for each direction of the field.", "The structure's stability wasn't tested in HSE06.", "The values leave out spin–orbit coupling."], "caution": "Some of these results are doubtful; see the notes after them.", "values": {"electronic_permittivity": 10.8, "refractive_index": 3.29, "principal_refractive_indices": [2.365, 3.663, 3.663], "birefringence": 1.298, "reflectance_below_the_gap": 0.285, "electronic_polarisability_Å3_per_formula_unit": 10.6, "electronic_permittivity_tensor": [[13.4, 0, 0], [0, 13.4, 0], [0, 0, 5.59]], "born_charges_e": [{"site": "W", "mean": -0.72, "tensor": [[-0.88, 0, 0], [0, -0.88, 0], [0, 0, -0.41]]}, {"site": "Se", "mean": 0.54, "tensor": [[0.69, 0, 0], [0, 0.69, 0], [0, 0, 0.24]]}, {"site": "S", "mean": 0.18, "tensor": [[0.18, 0, 0], [0, 0.18, 0], [0, 0, 0.17]]}]}, "structure": {"cell": {"a": 3.234, "c": 12.83}, "sites": [["W", "2d", "1/3", "2/3", 0.2402], ["Se", "2d", "1/3", "2/3", 0.6274], ["S", "2d", "1/3", "2/3", 0.879]], "relaxed_in": "r²SCAN+rVV10", "starting_structure": "a calculated one from the Materials Project"}, "ground_state": {"method": "r²SCAN+rVV10", "program": "our DFT code", "energy_above_hull_meV_per_atom": 11, "magnetic_order": "none"}, "notes_on_the_results": {"notes": ["Where the gap without exact exchange is narrow or closed, as it is here, HSE06's electronic permittivity can be far off.", "The remaining notes are on the crystal's structure and ground state.", "Only estimates put some other structures of this formula higher, so one may still be lower. They rest on stored DFT results in VASP's r²SCAN+rVV10, shifted by a fit to the scale of our DFT code's r²SCAN+rVV10. Only the shift depends on structures that a learned potential relaxed.", "At its size, the gap in r²SCAN+rVV10 is typically 20 to 40% too narrow, by our tests, and can be under half the real one."]}, "run_times": {"this_property": ["Our DFT code, HSE06 single point (6 atoms, 36 k-points): 7 s on 16 vCPUs (AMD EPYC).", "Our DFT code, HSE06 DFPT permittivity and Born charges with their ground state (6 atoms, 36 k-points): 94 s on 16 vCPUs (AMD EPYC).", "Our DFT code, HSE06 DFPT permittivity and Born charges with their ground state (6 atoms, 225 k-points): 6.3 min on 32 vCPUs (AMD EPYC).", "Our DFT code, r²SCAN DFPT permittivity and Born charges with their ground state (6 atoms, 36 k-points): 11 s on 4 vCPUs (AMD EPYC).", "Our DFT code, r²SCAN DFPT permittivity and Born charges with their ground state (6 atoms, 225 k-points, 225-point k-mesh for the density and further k-points of its own for the field's response): 11 s on 16 vCPUs (AMD EPYC).", "Together these used 3.9 vCPU-hours."]}}